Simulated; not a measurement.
{"formula": "BaNiF4", "space_group": "Cmc2_1", "property": "relaxed structure and ground state", "method": {"name": "HSEsol", "program": "dft", "in_general": "The crystal is relaxed with density functional theory in a plane-wave PAW code, using HSEsol, a hybrid of PBEsol with a quarter of exact exchange at short range, with spin. DFT starts from a learned potential's guess (PET-MAD or PET-OMat) where that lies near the starting structure, and from the starting structure too where the guess goes far. A few collinear magnetic orders are tried wherever a moment survives, and the relaxation keeps the starting symmetry unless such an order lowers it. All this is at 0 K, for perfectly ordered crystals, without zero-point energy, spin–orbit coupling, a Hubbard U or long-range dispersion forces. Here r²SCAN relaxes each crystal first and searches its magnetic orders. HSEsol then relaxes it again on a coarser k-mesh, and its energy is corrected to the usual mesh by the change that r²SCAN shows between the two. In HSE06, where we tested it, that leaves an error of about 2 meV per atom in an insulator, and up to 20 in a metal. Where both functionals give a crystal no moments and a gap of over 0.15 eV, and r²SCAN shows that the coarser mesh displaces its structure, that is corrected in the same way.", "caveats": ["Elemental Ni's magnetic order and energy are in doubt, since its d orbitals have several states. In our tests in HSE06, a ferromagnet of lower symmetry lay 0.05 eV per atom below the cubic one that was compared.", "HSEsol keeps HSE06's screening length, which HSE06's authors chose partly by its agreement with 13 solids' measured band gaps, and this crystal may have been among them."]}, "notes": ["Elemental Ni's magnetic order and energy are in doubt, since its d orbitals have several states. In our tests in HSE06, a ferromagnet of lower symmetry lay 0.05 eV per atom below the cubic one that was compared."], "values": {"volume_Å3_per_atom": 14.19, "density_g_per_cm3": 5.3, "formation_energy_eV_per_atom": -3.268, "band_gap_eV": 5.99, "least_direct_gap_eV": 5.99, "magnetic_order": "antiferromagnetic", "net_spin_moment_μB_per_formula_unit": 0.0, "largest_atomic_spin_moment_μB": 1.73}, "structure": {"cell": {"a": 4.105, "b": 14.407, "c": 5.76}, "sites": [["Ba", "4a", 0, 0.1467, 0], ["Ni", "4a", 0, 0.4129, 0.0418], ["F", "4a", 0, 0.0809, 0.5482], ["F", "4a", 0, 0.3018, 0.2372], ["F", "4a", 0, 0.3344, 0.7685], ["F", "4a", 0, 0.4735, 0.3555]], "relaxed_in": "HSEsol", "starting_structure": "a measured one from the Crystallography Open Database", "before_relaxation": {"space_group": "Cmc2_1", "cell": {"a": 4.159, "b": 14.492, "c": 5.808}, "sites": [["Ba", "4a", 0, 0.1458, 0], ["Ni", "4a", 0, 0.4122, 0.0363], ["F", "4a", 0, 0.0798, 0.5411], ["F", "4a", 0, 0.302, 0.2384], ["F", "4a", 0, 0.3329, 0.7665], ["F", "4a", 0, 0.4757, 0.3497]]}}, "measured": ["Measured at an unlisted temperature: a = 4.159 Å, b = 14.492 Å and c = 5.808 Å (Kim et al., Journal of the American Chemical Society, 2010; COD 4103705). The relaxed volume is 2.7% smaller. In the measured cell, the relaxed fractional coordinates put every atom within 0.04 Å of its measured place."], "notes_on_the_results": {"notes": ["Relaxed BaNiF₄: space group Cmc2_1, 12 atoms in the primitive cell, 14.19 Å³ per atom, 5.30 g/cm³", "Neighbours: Ba has 11 F at 2.58 to 3.30 Å [2 more F at 3.82 Å]. Ni has 6 F at 1.94 to 2.05 Å [NiF₆ octahedron, angles 81 to 97°]. F1 has 2 Ni at 2.05 Å (175° apart) and 3 Ba (1 at 2.77, 1 at 3.29 and 1 at 3.30 Å). F2 has 1 Ni at 1.96 Å and 3 Ba (1 at 2.62 and 2 at 2.66 Å). F3 has 1 Ni at 1.94 Å and 3 Ba (2 at 2.58 and 1 at 3.02 Å). F4 has 2 Ni at 1.96 and 2.01 Å (149° apart) and 2 Ba at 2.81 Å. The shortest Ba–Ni distance is 3.45 Å and Ni–Ni 3.82 Å.", "Formation energy: −3.268 eV per atom, from bcc Ba (space group Im-3m), ferromagnetic fcc Ni (space group Fm-3m) and F₂ molecules.", "Magnetism: antiferromagnetic, with no net moment. Spins are opposed in all of the Ni–Ni pairs at 3.82 Å and in all at 4.10 Å. The spins form alternating (112) layers, 2.3 Å apart. The pairs that F bridges at over 140° are Ni–F–Ni at 3.82 Å (149°) and 4.10 Å (175°), all opposed. The moments within atomic spheres, whose radii are about 0.4 of each atom's shortest bond and so grow with it, are Ni ±1.73, F2 ±0.04, F3 ±0.04 μB. r²SCAN searched the magnetic orders from nine collinear starts, and its best with opposed spins was then relaxed in HSEsol, as were parallel spins. In HSEsol it lies 34 meV per Ni below them. In r²SCAN itself, the best order with opposed spins lies 49 meV per Ni below parallel spins.", "r²SCAN had relaxed the crystal to 14.46 Å³ per atom.", "Band gap (HSEsol): 5.99 eV, direct. That is in the zone of the magnetic cell, which is twice as large as the crystal's primitive cell and folds its bands. On this structure r²SCAN's gap is 3.29 eV, and direct."]}, "run_times": {"this_calculation": ["r²SCAN single point, 15 runs: from 9 s (12 atoms, 36 k-points, spin-polarised, light settings) to 59 s (12 atoms, 216 k-points, spin-polarised) on 4 vCPUs, summing to 5.0 min.", "r²SCAN single point, 3 runs (24 atoms, spin-polarised): from 9 s (18 k-points, light settings) to 67 s (120 k-points) on 16 vCPUs (Intel Xeon), summing to 1.7 min.", "r²SCAN relaxation (12 atoms, 48 k-points, spin-polarised, 6 steps): 25 s on 4 vCPUs (AMD EPYC).", "r²SCAN relaxation (24 atoms, 24 k-points, spin-polarised, 5 steps): 12 s on 16 vCPUs (Intel Xeon).", "HSEsol single point, 4 runs (spin-polarised): from 69 s (12 atoms, 36 k-points) to 5.7 min (24 atoms, 18 k-points) on 16 vCPUs, summing to 12 min.", "PBEsol+U single point, 2 runs (spin-polarised): 9 s (24 atoms, 8 k-points) and 9 s (12 atoms, 36 k-points) on 4 vCPUs (AMD EPYC).", "HSEsol relaxation, 2 runs (spin-polarised): 8.5 min (12 atoms, 36 k-points, 7 steps) and 89 min (24 atoms, 18 k-points, 8 steps) on 16 vCPUs.", "r²SCAN single point with band energies, 2 runs (24 atoms, 120 k-points, spin-polarised): 51 s (bands at 84 k-points) and 80 s (bands at 34 k-points) on 16 vCPUs (AMD EPYC).", "HSEsol single point with band energies (24 atoms, 18 k-points, bands at 4 k-points, spin-polarised): 4.9 min on 16 vCPUs (AMD EPYC).", "Together these used 32 vCPU-hours."]}}